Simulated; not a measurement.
{"formula": "CuAsTe", "space_group": "Pnma", "property": "electric field gradients and quadrupole couplings", "method": {"name": "r²SCAN", "program": "dft", "known_error": "In our tests on 74 crystals, 83 quadrupole couplings of various elements lay typically 10% from the measured ones, and within 25% four times in five, though small ones can be far off."}, "notes": ["The gradients are for atoms at rest. Vzz is the tensor's principal value of largest size. A coupling is the size of eQVzz/h, for the isotope's tabulated quadrupole moment Q (Stone, IAEA, INDC(NDS)-0833, 2021).", "Spin–orbit coupling is left out, which can move the gradients at and beside Te. In our tests it moved some heavy elements' by next to nothing, and Bi's in Bi₂Se₃ by over half.", "The remaining notes are on the crystal's structure and ground state.", "r²SCAN puts Cu's and Ag's filled d levels too high, so such a compound's gap is typically 0.6 to 1.1 eV too narrow, and can close."], "caution": "Some of these results are doubtful; see the notes after them.", "structure": {"cell": {"a": 12.345, "b": 4.21, "c": 5.704}, "sites": [["Cu", "4c", 0.1635, 0.25, 0.1125], ["As", "4c", 0.0173, 0.25, 0.3758], ["Te", "4c", 0.3353, 0.25, 0.3639]], "relaxed_in": "r²SCAN", "starting_structure": "a calculated one from the Materials Project"}, "values": {"sites": {"Cu": {"Vzz_1e21_V_per_m2": 1.36, "asymmetry": 0.74, "Vzz_axis": "along a", "isotope": "63Cu", "quadrupole_coupling_size_MHz": 7.22, "highest_NQR_line_MHz": 3.93}, "As": {"Vzz_1e21_V_per_m2": -18.6, "asymmetry": 0.16, "isotope": "75As", "quadrupole_coupling_size_MHz": 140, "highest_NQR_line_MHz": 70.4}, "Te": {"Vzz_1e21_V_per_m2": 50.6, "asymmetry": 0.14}}}, "ground_state": {"method": "r²SCAN", "program": "dft", "energy_above_hull_meV_per_atom": 0, "magnetic_order": "none"}, "notes_on_the_results": {"notes": ["At Cu, a coarser mesh of k-points changes the gradient by 7%.", "By Löwdin's projections, Cu's d orbitals hold 9.78 electrons, and dxy + dx²−y² − (dxz + dyz)/2 − dz² is +0.02, with z along the axis of Vzz. These counts move charge from anions to cations, so they compare only between sites with like neighbours, and to about 0.03 electron. A positive imbalance makes Vzz more positive, but uneven p orbitals, which aren't counted, often outweigh it.", "At As and Te, a coarser mesh of k-points may change the gradient by up to a quarter, or by 0.04 × 10²¹ V/m² where it is small."]}, "run_times": {"this_property": ["r²SCAN single point with electric field gradients (12 atoms, 648 k-points): 16 s on 16 vCPUs (AMD EPYC).", "r²SCAN single point with electric field gradients (12 atoms, 288 k-points): 24 s on 4 vCPUs (AMD EPYC).", "r²SCAN single point (12 atoms, 288 k-points): 57 s on 4 vCPUs (AMD EPYC).", "Together these used 9.7 vCPU-minutes."]}}